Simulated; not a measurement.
{"formula": "NaB(OH)4", "space_group": "P2_12_12_1", "property": "infrared spectrum", "method": {"name": "r²SCAN, from the harmonic vibrations at Γ and the Born charges", "program": "dft", "known_error": "In our tests of r²SCAN on 200 measured infrared and Raman lines of 41 crystals, half of the frequencies were within 1.6% and nine in ten within 7%, soft ones worst, but no intensity was compared with a measurement."}, "notes": ["By symmetry, the optical modes are 30A, seen in Raman spectra alone; and 29B1 + 29B2 + 29B3, seen in both Raman and infrared spectra.", "Only a few kinds of bond are examined in naming a mode's motion, so it may also stretch others.", "The lines are at their harmonic, transverse frequencies. Stability away from Γ wasn't calculated. Intensities are areas, averaged over directions and for a mole of the formula as it's written. A relative one has the largest as 100, and is null where symmetry forbids the line. Brackets give the direction of the field that is absorbed. Only the main shares of the kinetic energy are given.", "Harmonic stretches of bonds to H lie several per cent above the real ones.", "The remaining notes are on the crystal's structure and ground state.", "The gap in r²SCAN is typically 20 to 30% too narrow, by our tests."], "caution": "Some of these results are doubtful; see the notes after them.", "structure": {"cell": {"a": 5.328, "b": 6.484, "c": 9.432}, "sites": [["Na", "4a", 0.0433, 0.2206, 0.2286], ["H", "4a", 0.0053, 0.7311, 0.7836], ["H", "4a", 0.1578, 0.2174, 0.9377], ["H", "4a", 0.1799, 0.8985, 1.0018], ["H", "4a", 0.2166, 0.445, 0.5932], ["B", "4a", 0.0234, 0.5092, 0.9399], ["O", "4a", 0.1025, 0.7009, 0.8699], ["O", "4a", 0.1089, 0.5157, 0.0893], ["O", "4a", 0.1341, 0.3279, 0.8681], ["O", "4a", 0.2467, 0.0108, 0.0599]], "relaxed_in": "r²SCAN", "starting_structure": "a calculated one from the Open Quantum Materials Database"}, "values": {"infrared_active_lines": 87, "strongest_line_cm-1": 3301, "its_intensity_km_per_mol": 1573, "total_intensity_km_per_mol": 7487, "highest_polar_longitudinal_frequency_cm-1": 3752, "lines": [{"frequency_cm-1": 67, "symmetry": "A", "relative_intensity": null, "raman_active": true, "kinetic_energy": "O 63%, Na 28%"}, {"frequency_cm-1": 79, "symmetry": "B1 (∥ c)", "relative_intensity": 0, "raman_active": true, "kinetic_energy": "O 75%", "motion": "shifts H₄BO₄ groups"}, {"frequency_cm-1": 82, "symmetry": "B2 (∥ b)", "relative_intensity": 1, "raman_active": true, "kinetic_energy": "O 47%, Na 46%"}, {"frequency_cm-1": 99, "symmetry": "A", "relative_intensity": null, "raman_active": true, "kinetic_energy": "Na 64%, O 31%"}, {"frequency_cm-1": 99, "symmetry": "B3 (∥ a)", "relative_intensity": 0, "raman_active": true, "kinetic_energy": "O 77%", "motion": "turns H₄BO₄ groups"}, {"frequency_cm-1": 107, "symmetry": "B1 (∥ c)", "relative_intensity": 0, "raman_active": true, "kinetic_energy": "O 58%, Na 29%"}, {"frequency_cm-1": 127, "symmetry": "A", "relative_intensity": null, "raman_active": true, "kinetic_energy": "O 74%", "motion": "shifts H₄BO₄ groups"}, {"frequency_cm-1": 134, "symmetry": "B3 (∥ a)", "relative_intensity": 0, "raman_active": true, "kinetic_energy": "O 86%", "motion": "turns H₄BO₄ groups"}, {"frequency_cm-1": 136, "symmetry": "A", "relative_intensity": null, "raman_active": true, "kinetic_energy": "O 53%, Na 38%"}, {"frequency_cm-1": 141, "symmetry": "B2 (∥ b)", "relative_intensity": 1, "raman_active": true, "kinetic_energy": "Na 59%, O 38%"}, {"frequency_cm-1": 150, "symmetry": "B2 (∥ b)", "relative_intensity": 0, "raman_active": true, "kinetic_energy": "O 70%, Na 19%"}, {"frequency_cm-1": 158, "symmetry": "B3 (∥ a)", "relative_intensity": 0, "raman_active": true, "kinetic_energy": "Na 52%, O 40%"}, {"frequency_cm-1": 164, "symmetry": "B1 (∥ c)", "relative_intensity": 0, "raman_active": true, "kinetic_energy": "O 69%, Na 21%"}, {"frequency_cm-1": 169, "symmetry": "B1 (∥ c)", "relative_intensity": 3, "raman_active": true, "kinetic_energy": "O 53%, Na 43%"}, {"frequency_cm-1": 171, "symmetry": "B2 (∥ b)", "relative_intensity": 0, "raman_active": true, "kinetic_energy": "O 68%, Na 22%"}, {"frequency_cm-1": 173, "symmetry": "B3 (∥ a)", "relative_intensity": 0, "raman_active": true, "kinetic_energy": "O 62%, Na 29%"}, {"frequency_cm-1": 180, "symmetry": "A", "relative_intensity": null, "raman_active": true, "kinetic_energy": "O 74%"}, {"frequency_cm-1": 190, "symmetry": "B2 (∥ b)", "relative_intensity": 0, "raman_active": true, "kinetic_energy": "O 56%, Na 32%"}, {"frequency_cm-1": 197, "symmetry": "A", "relative_intensity": null, "raman_active": true, "kinetic_energy": "O 50%, Na 44%"}, {"frequency_cm-1": 223, "symmetry": "B3 (∥ a)", "relative_intensity": 2, "raman_active": true, "kinetic_energy": "O 56%, Na 36%"}, {"frequency_cm-1": 225, "symmetry": "B1 (∥ c)", "relative_intensity": 0, "raman_active": true, "kinetic_energy": "O 54%, Na 42%"}, {"frequency_cm-1": 230, "symmetry": "B2 (∥ b)", "relative_intensity": 2, "raman_active": true, "kinetic_energy": "O 50%, Na 48%"}, {"frequency_cm-1": 231, "symmetry": "A", "relative_intensity": null, "raman_active": true, "kinetic_energy": "O 77%"}, {"frequency_cm-1": 235, "symmetry": "B2 (∥ b)", "relative_intensity": 0, "raman_active": true, "kinetic_energy": "O 72%, Na 16%", "motion": "turns H₄BO₄ groups"}, {"frequency_cm-1": 235, "symmetry": "A", "relative_intensity": null, "raman_active": true, "kinetic_energy": "Na 47%, O 47%"}, {"frequency_cm-1": 238, "symmetry": "B1 (∥ c)", "relative_intensity": 0, "raman_active": true, "kinetic_energy": "O 53%, Na 43%"}, {"frequency_cm-1": 247, "symmetry": "B3 (∥ a)", "relative_intensity": 0, "raman_active": true, "kinetic_energy": "O 47%, Na 43%"}, {"frequency_cm-1": 259, "symmetry": "A", "relative_intensity": null, "raman_active": true, "kinetic_energy": "O 56%, Na 34%"}, {"frequency_cm-1": 259, "symmetry": "B1 (∥ c)", "relative_intensity": 1, "raman_active": true, "kinetic_energy": "O 85%", "motion": "turns H₄BO₄ groups"}, {"frequency_cm-1": 266, "symmetry": "B1 (∥ c)", "relative_intensity": 2, "raman_active": true, "kinetic_energy": "Na 70%, O 25%"}, {"frequency_cm-1": 266, "symmetry": "B3 (∥ a)", "relative_intensity": 0, "raman_active": true, "kinetic_energy": "Na 71%, O 26%"}, {"frequency_cm-1": 267, "symmetry": "B2 (∥ b)", "relative_intensity": 2, "raman_active": true, "kinetic_energy": "O 66%, Na 30%"}, {"frequency_cm-1": 275, "symmetry": "B3 (∥ a)", "relative_intensity": 3, "raman_active": true, "kinetic_energy": "O 72%, Na 20%", "motion": "turns H₄BO₄ groups"}, {"frequency_cm-1": 363, "symmetry": "A", "relative_intensity": null, "raman_active": true, "kinetic_energy": "O 80%, H 18%", "motion": "bends H₄BO₄ groups"}, {"frequency_cm-1": 383, "symmetry": "B1 (∥ c)", "relative_intensity": 0, "raman_active": true, "kinetic_energy": "O 70%, H 26%", "motion": "bends H₄BO₄ groups"}, {"frequency_cm-1": 386, "symmetry": "B3 (∥ a)", "relative_intensity": 0, "raman_active": true, "kinetic_energy": "O 87%", "motion": "bends H₄BO₄ groups"}, {"frequency_cm-1": 392, "symmetry": "A", "relative_intensity": null, "raman_active": true, "kinetic_energy": "O 82%", "motion": "bends H₄BO₄ groups"}, {"frequency_cm-1": 392, "symmetry": "B2 (∥ b)", "relative_intensity": 2, "raman_active": true, "kinetic_energy": "O 64%, H 32%", "motion": "bends H₄BO₄ groups"}, {"frequency_cm-1": 406, "symmetry": "B2 (∥ b)", "relative_intensity": 0, "raman_active": true, "kinetic_energy": "O 88%", "motion": "bends H₄BO₄ groups"}, {"frequency_cm-1": 434, "symmetry": "B3 (∥ a)", "relative_intensity": 0, "raman_active": true, "kinetic_energy": "O 85%", "motion": "bends H₄BO₄ groups"}, {"frequency_cm-1": 435, "symmetry": "B1 (∥ c)", "relative_intensity": 0, "raman_active": true, "kinetic_energy": "O 74%, H 24%", "motion": "bends H₄BO₄ groups"}, {"frequency_cm-1": 478, "symmetry": "B2 (∥ b)", "relative_intensity": 14, "raman_active": true, "kinetic_energy": "H 53%, O 44%", "motion": "bends H₄BO₄ groups"}, {"frequency_cm-1": 484, "symmetry": "A", "relative_intensity": null, "raman_active": true, "kinetic_energy": "H 72%, O 26%", "motion": "bends H₄BO₄ groups"}, {"frequency_cm-1": 497, "symmetry": "B3 (∥ a)", "relative_intensity": 0, "raman_active": true, "kinetic_energy": "H 64%, O 31%", "motion": "bends H₄BO₄ groups"}, {"frequency_cm-1": 507, "symmetry": "B1 (∥ c)", "relative_intensity": 0, "raman_active": true, "kinetic_energy": "O 57%, H 37%", "motion": "bends H₄BO₄ groups"}, {"frequency_cm-1": 521, "symmetry": "B1 (∥ c)", "relative_intensity": 0, "raman_active": true, "kinetic_energy": "O 80%", "motion": "bends H₄BO₄ groups"}, {"frequency_cm-1": 524, "symmetry": "A", "relative_intensity": null, "raman_active": true, "kinetic_energy": "O 80%", "motion": "bends H₄BO₄ groups"}, {"frequency_cm-1": 525, "symmetry": "B2 (∥ b)", "relative_intensity": 5, "raman_active": true, "kinetic_energy": "O 77%, H 15%", "motion": "bends H₄BO₄ groups"}, {"frequency_cm-1": 527, "symmetry": "B3 (∥ a)", "relative_intensity": 0, "raman_active": true, "kinetic_energy": "O 77%", "motion": "bends H₄BO₄ groups"}, {"frequency_cm-1": 529, "symmetry": "B3 (∥ a)", "relative_intensity": 0, "raman_active": true, "kinetic_energy": "O 71%, H 22%", "motion": "bends H₄BO₄ groups"}, {"frequency_cm-1": 529, "symmetry": "B1 (∥ c)", "relative_intensity": 0, "raman_active": true, "kinetic_energy": "O 67%, H 28%", "motion": "bends H₄BO₄ groups"}, {"frequency_cm-1": 538, "symmetry": "B2 (∥ b)", "relative_intensity": 0, "raman_active": true, "kinetic_energy": "O 75%, H 17%", "motion": "bends H₄BO₄ groups"}, {"frequency_cm-1": 540, "symmetry": "A", "relative_intensity": null, "raman_active": true, "kinetic_energy": "O 86%", "motion": "bends H₄BO₄ groups"}, {"frequency_cm-1": 546, "symmetry": "B1 (∥ c)", "relative_intensity": 2, "raman_active": true, "kinetic_energy": "O 76%, H 18%", "motion": "bends H₄BO₄ groups"}, {"frequency_cm-1": 548, "symmetry": "B3 (∥ a)", "relative_intensity": 0, "raman_active": true, "kinetic_energy": "O 76%, H 20%", "motion": "bends H₄BO₄ groups"}, {"frequency_cm-1": 560, "symmetry": "B2 (∥ b)", "relative_intensity": 0, "raman_active": true, "kinetic_energy": "O 84%", "motion": "bends H₄BO₄ groups"}, {"frequency_cm-1": 563, "symmetry": "A", "relative_intensity": null, "raman_active": true, "kinetic_energy": "O 82%", "motion": "bends H₄BO₄ groups"}, {"frequency_cm-1": 741, "symmetry": "B1 (∥ c)", "relative_intensity": 0, "raman_active": true, "kinetic_energy": "O 85%", "motion": "stretches B–O symmetrically"}, {"frequency_cm-1": 743, "symmetry": "B2 (∥ b)", "relative_intensity": 0, "raman_active": true, "kinetic_energy": "O 66%, H 33%", "motion": "stretches B–O symmetrically"}, {"frequency_cm-1": 749, "symmetry": "B3 (∥ a)", "relative_intensity": 0, "raman_active": true, "kinetic_energy": "O 93%", "motion": "stretches B–O symmetrically"}, {"frequency_cm-1": 753, "symmetry": "A", "relative_intensity": null, "raman_active": true, "kinetic_energy": "O 83%, H 17%", "motion": "stretches B–O symmetrically"}, {"frequency_cm-1": 755, "symmetry": "A", "relative_intensity": null, "raman_active": true, "kinetic_energy": "H 80%, O 19%", "motion": "bends H₄BO₄ groups"}, {"frequency_cm-1": 755, "symmetry": "B2 (∥ b)", "relative_intensity": 0, "raman_active": true, "kinetic_energy": "H 65%, O 32%", "motion": "bends H₄BO₄ groups"}, {"frequency_cm-1": 761, "symmetry": "B3 (∥ a)", "relative_intensity": 2, "raman_active": true, "kinetic_energy": "H 87%", "motion": "bends H₄BO₄ groups"}, {"frequency_cm-1": 790, "symmetry": "B1 (∥ c)", "relative_intensity": 1, "raman_active": true, "kinetic_energy": "H 85%", "motion": "bends H₄BO₄ groups"}, {"frequency_cm-1": 842, "symmetry": "B1 (∥ c)", "relative_intensity": 7, "raman_active": true, "kinetic_energy": "H 85%", "motion": "bends H₄BO₄ groups"}, {"frequency_cm-1": 843, "symmetry": "A", "relative_intensity": null, "raman_active": true, "kinetic_energy": "H 90%", "motion": "bends H₄BO₄ groups"}, {"frequency_cm-1": 851, "symmetry": "B3 (∥ a)", "relative_intensity": 0, "raman_active": true, "kinetic_energy": "H 84%", "motion": "bends H₄BO₄ groups"}, {"frequency_cm-1": 876, "symmetry": "B3 (∥ a)", "relative_intensity": 34, "raman_active": true, "kinetic_energy": "H 56%, B 24%, O 20%", "motion": "bends H₄BO₄ groups"}, {"frequency_cm-1": 882, "symmetry": "B2 (∥ b)", "relative_intensity": 12, "raman_active": true, "kinetic_energy": "H 64%, B 22%", "motion": "bends H₄BO₄ groups"}, {"frequency_cm-1": 893, "symmetry": "B1 (∥ c)", "relative_intensity": 18, "raman_active": true, "kinetic_energy": "H 38%, B 38%, O 23%", "motion": "stretches B–O antisymmetrically"}, {"frequency_cm-1": 900, "symmetry": "A", "relative_intensity": null, "raman_active": true, "kinetic_energy": "H 63%, B 23%", "motion": "bends H₄BO₄ groups"}, {"frequency_cm-1": 917, "symmetry": "B2 (∥ b)", "relative_intensity": 3, "raman_active": true, "kinetic_energy": "B 42%, H 33%, O 25%", "motion": "stretches B–O antisymmetrically"}, {"frequency_cm-1": 919, "symmetry": "B2 (∥ b)", "relative_intensity": 13, "raman_active": true, "kinetic_energy": "H 61%, B 28%", "motion": "bends H₄BO₄ groups"}, {"frequency_cm-1": 923, "symmetry": "A", "relative_intensity": null, "raman_active": true, "kinetic_energy": "B 59%, O 23%, H 17%", "motion": "stretches B–O antisymmetrically"}, {"frequency_cm-1": 925, "symmetry": "B3 (∥ a)", "relative_intensity": 7, "raman_active": true, "kinetic_energy": "B 53%, H 29%, O 19%", "motion": "stretches B–O antisymmetrically"}, {"frequency_cm-1": 940, "symmetry": "A", "relative_intensity": null, "raman_active": true, "kinetic_energy": "H 44%, B 41%, O 15%"}, {"frequency_cm-1": 949, "symmetry": "B1 (∥ c)", "relative_intensity": 11, "raman_active": true, "kinetic_energy": "B 51%, H 29%, O 20%", "motion": "stretches B–O antisymmetrically"}, {"frequency_cm-1": 959, "symmetry": "A", "relative_intensity": null, "raman_active": true, "kinetic_energy": "B 58%, O 23%, H 18%", "motion": "stretches B–O antisymmetrically"}, {"frequency_cm-1": 961, "symmetry": "B3 (∥ a)", "relative_intensity": 0, "raman_active": true, "kinetic_energy": "H 55%, B 33%", "motion": "bends H₄BO₄ groups"}, {"frequency_cm-1": 970, "symmetry": "B1 (∥ c)", "relative_intensity": 2, "raman_active": true, "kinetic_energy": "B 50%, O 25%, H 25%", "motion": "stretches B–O antisymmetrically"}, {"frequency_cm-1": 971, "symmetry": "B2 (∥ b)", "relative_intensity": 17, "raman_active": true, "kinetic_energy": "H 49%, B 35%, O 16%"}, {"frequency_cm-1": 982, "symmetry": "B3 (∥ a)", "relative_intensity": 5, "raman_active": true, "kinetic_energy": "B 57%, O 25%, H 18%", "motion": "stretches B–O antisymmetrically"}, {"frequency_cm-1": 1012, "symmetry": "B1 (∥ c)", "relative_intensity": 2, "raman_active": true, "kinetic_energy": "H 59%, B 32%", "motion": "bends H₄BO₄ groups"}, {"frequency_cm-1": 1015, "symmetry": "B2 (∥ b)", "relative_intensity": 0, "raman_active": true, "kinetic_energy": "B 48%, H 38%"}, {"frequency_cm-1": 1130, "symmetry": "A", "relative_intensity": null, "raman_active": true, "kinetic_energy": "H 71%, B 20%", "motion": "bends H₄BO₄ groups"}, {"frequency_cm-1": 1130, "symmetry": "B1 (∥ c)", "relative_intensity": 3, "raman_active": true, "kinetic_energy": "H 72%, B 17%", "motion": "bends H₄BO₄ groups"}, {"frequency_cm-1": 1143, "symmetry": "B2 (∥ b)", "relative_intensity": 2, "raman_active": true, "kinetic_energy": "H 76%", "motion": "bends H₄BO₄ groups"}, {"frequency_cm-1": 1148, "symmetry": "B3 (∥ a)", "relative_intensity": 7, "raman_active": true, "kinetic_energy": "H 68%, B 22%", "motion": "bends H₄BO₄ groups"}, {"frequency_cm-1": 1203, "symmetry": "A", "relative_intensity": null, "raman_active": true, "kinetic_energy": "H 86%", "motion": "bends H₄BO₄ groups"}, {"frequency_cm-1": 1230, "symmetry": "B2 (∥ b)", "relative_intensity": 6, "raman_active": true, "kinetic_energy": "H 78%", "motion": "bends H₄BO₄ groups"}, {"frequency_cm-1": 1268, "symmetry": "B1 (∥ c)", "relative_intensity": 7, "raman_active": true, "kinetic_energy": "H 80%", "motion": "bends H₄BO₄ groups"}, {"frequency_cm-1": 1269, "symmetry": "B3 (∥ a)", "relative_intensity": 5, "raman_active": true, "kinetic_energy": "H 77%", "motion": "bends H₄BO₄ groups"}, {"frequency_cm-1": 1270, "symmetry": "A", "relative_intensity": null, "raman_active": true, "kinetic_energy": "H 84%", "motion": "bends H₄BO₄ groups"}, {"frequency_cm-1": 1279, "symmetry": "B3 (∥ a)", "relative_intensity": 1, "raman_active": true, "kinetic_energy": "H 77%, B 16%", "motion": "bends H₄BO₄ groups"}, {"frequency_cm-1": 1292, "symmetry": "B2 (∥ b)", "relative_intensity": 5, "raman_active": true, "kinetic_energy": "H 82%", "motion": "bends H₄BO₄ groups"}, {"frequency_cm-1": 1293, "symmetry": "B1 (∥ c)", "relative_intensity": 4, "raman_active": true, "kinetic_energy": "H 77%, B 17%", "motion": "bends H₄BO₄ groups"}, {"frequency_cm-1": 1309, "symmetry": "B3 (∥ a)", "relative_intensity": 1, "raman_active": true, "kinetic_energy": "H 90%", "motion": "bends H₄BO₄ groups"}, {"frequency_cm-1": 1310, "symmetry": "A", "relative_intensity": null, "raman_active": true, "kinetic_energy": "H 81%", "motion": "bends H₄BO₄ groups"}, {"frequency_cm-1": 1328, "symmetry": "B1 (∥ c)", "relative_intensity": 8, "raman_active": true, "kinetic_energy": "H 86%", "motion": "bends H₄BO₄ groups"}, {"frequency_cm-1": 1339, "symmetry": "B2 (∥ b)", "relative_intensity": 2, "raman_active": true, "kinetic_energy": "H 73%, B 19%", "motion": "bends H₄BO₄ groups"}, {"frequency_cm-1": 3284, "symmetry": "B2 (∥ b)", "relative_intensity": 0, "raman_active": true, "kinetic_energy": "H 94%", "motion": "stretches O–H"}, {"frequency_cm-1": 3286, "symmetry": "A", "relative_intensity": null, "raman_active": true, "kinetic_energy": "H 94%", "motion": "stretches O–H"}, {"frequency_cm-1": 3301, "symmetry": "B1 (∥ c)", "relative_intensity": 100, "raman_active": true, "kinetic_energy": "H 94%", "motion": "stretches O–H"}, {"frequency_cm-1": 3352, "symmetry": "B3 (∥ a)", "relative_intensity": 18, "raman_active": true, "kinetic_energy": "H 94%", "motion": "stretches O–H"}, {"frequency_cm-1": 3406, "symmetry": "B3 (∥ a)", "relative_intensity": 0, "raman_active": true, "kinetic_energy": "H 94%", "motion": "stretches O–H"}, {"frequency_cm-1": 3412, "symmetry": "A", "relative_intensity": null, "raman_active": true, "kinetic_energy": "H 94%", "motion": "stretches O–H"}, {"frequency_cm-1": 3412, "symmetry": "B1 (∥ c)", "relative_intensity": 0, "raman_active": true, "kinetic_energy": "H 94%", "motion": "stretches O–H"}, {"frequency_cm-1": 3418, "symmetry": "B2 (∥ b)", "relative_intensity": 85, "raman_active": true, "kinetic_energy": "H 94%", "motion": "stretches O–H"}, {"frequency_cm-1": 3463, "symmetry": "A", "relative_intensity": null, "raman_active": true, "kinetic_energy": "H 94%", "motion": "stretches O–H"}, {"frequency_cm-1": 3467, "symmetry": "B3 (∥ a)", "relative_intensity": 11, "raman_active": true, "kinetic_energy": "H 94%", "motion": "stretches O–H"}, {"frequency_cm-1": 3502, "symmetry": "B1 (∥ c)", "relative_intensity": 12, "raman_active": true, "kinetic_energy": "H 94%", "motion": "stretches O–H"}, {"frequency_cm-1": 3507, "symmetry": "B2 (∥ b)", "relative_intensity": 0, "raman_active": true, "kinetic_energy": "H 94%", "motion": "stretches O–H"}, {"frequency_cm-1": 3745, "symmetry": "A", "relative_intensity": null, "raman_active": true, "kinetic_energy": "H 94%", "motion": "stretches O–H"}, {"frequency_cm-1": 3745, "symmetry": "B3 (∥ a)", "relative_intensity": 9, "raman_active": true, "kinetic_energy": "H 94%", "motion": "stretches O–H"}, {"frequency_cm-1": 3749, "symmetry": "B2 (∥ b)", "relative_intensity": 3, "raman_active": true, "kinetic_energy": "H 94%", "motion": "stretches O–H"}, {"frequency_cm-1": 3749, "symmetry": "B1 (∥ c)", "relative_intensity": 0, "raman_active": true, "kinetic_energy": "H 94%", "motion": "stretches O–H"}]}, "ground_state": {"method": "r²SCAN", "program": "dft", "energy_above_hull_meV_per_atom": 0, "magnetic_order": "none"}, "notes_on_the_results": {"notes": ["The second strongest line, at 3418 cm⁻¹, is 85% as strong as the strongest, so a small error could make them change places.", "The Born charges, as means over directions and each element's atoms, are 1.07 for Na, 0.53 for H, 2.18 for B and −1.34 for O. A line's dipole needn't follow from the mean Born charges, since their principal values run from 0.22 to 1.26 for H and from −1.92 to −0.82 for O."]}, "run_times": {"this_property": ["r²SCAN DFPT Γ-point phonons, permittivity and Born charges with their ground state (40 atoms, 36 k-points, further k-points of its own for the field's response): 2.0 min on 16 vCPUs (Intel Xeon)."]}}